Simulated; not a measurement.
{"formula": "Tl3ReClF6", "space_group": "P4/mbm", "property": "band gap", "method": {"name": "HSE06, without phonons or spin–orbit coupling", "program": "dft", "known_error": "In our one test on a magnet of a 4d or 5d metal HSE06's gap was about 2 eV wider than the measured one, and in 44 magnetic insulators of 3d metals it missed by 0.7 eV on average."}, "notes": ["The least direct gap is taken within one spin.", "Excitations within a partly filled d shell can absorb light far below this gap.", "Spin–orbit coupling, which is left out, may change this gap.", "The remaining notes are on the crystal's structure and ground state.", "The magnetic orders were compared without spin–orbit coupling, which is strong on Re, and can change which is lowest.", "r²SCAN can choose the wrong magnetic order, or give one to a crystal that really has none."], "caution": "The crystal's structure or ground state is in some doubt; see the notes after the results.", "structure": {"cell": {"a": 8.409, "c": 6.211}, "sites": [["Tl", "2a", 0, 0, 0], ["Tl", "4h", 0.1796, 0.6796, 0.5], ["Re", "2d", 0, 0.5, 0], ["Cl", "2b", 0, 0, 0.5], ["F", "4g", 0.1651, 0.6651, 0], ["F", "8k", 0.3864, 0.8864, 0.2301]], "relaxed_in": "r²SCAN", "starting_structure": "a calculated one from the Open Quantum Materials Database"}, "values": {"band_gap_eV": 3.52, "gap_type": "indirect", "valence_top_at": "Z", "conduction_bottom_at": "A", "least_direct_gap_eV": 3.56, "least_direct_gap_at": "A", "band_gap_with_spin_orbit_eV": null}, "ground_state": {"method": "r²SCAN", "program": "dft", "energy_above_hull_meV_per_atom": 17, "band_gap_eV": 2.3, "band_gap_with_spin_orbit_eV": 1.89, "magnetic_order": "ferromagnetic", "kind_of_order_is_decided_in_this_method": false}, "notes_on_the_results": {"notes": ["Both edges belong to the majority spin.", "HSE06 with spin–orbit coupling isn't set up here for magnets. The change that the coupling makes in r²SCAN would leave a gap of 3.10 eV, but what it does to this partly filled shell there needn't hold in HSE06.", "The remaining notes are on the crystal's structure and ground state.", "The magnetic order is undecided, since the lowest states are too close to rank with confidence.", "The gap depends on the order: in r²SCAN and on the same k-points, another state, with opposed spins and no net moment, has a gap that is 0.05 eV wider."]}, "run_times": {"this_property": ["HSE06 single point (22 atoms, 16 k-points, spin-polarised): 39 s on 16 vCPUs (Intel Xeon)."]}}